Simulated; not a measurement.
{"formula": "C14H13AgBF4N5", "space_group": "P-1", "property": "surface energy and band edges", "of": {"face": "(1 0 0)", "terminations": ["H (out of C2H2), with H (out of HF) at 0.51 Å, C at 0.80 Å, AgC at 0.99 Å, H2N (out of H2NF) at 1.24 Å and C2N at 1.43 Å beneath it as cut", "F (out of H2NF), with F (out of HF) at 0.69 Å, HNBF at 1.04 Å, C2H (out of C2H2) at 1.22 Å and CH at 1.51 Å beneath it as cut"]}, "method": {"name": "r²SCAN+rVV10 on a slab", "program": "dft"}, "notes": ["The cut isn't flat, but goes round some atoms.", "The cut breaks 0.9 Ag–N (2.14 Å) bonds per nm², for the two new faces together.", "The slab's two sides differ, so its energy and stress are their means, and any pair of numbers is in the order of the terminations.", "The slab is bare and stoichiometric. A learned potential (PET-OMat) chose its cut.", "The remaining notes are on the crystal's structure and ground state.", "r²SCAN+rVV10 puts Cu's and Ag's filled d levels too high, so such a compound's gap is typically 0.6 to 1.1 eV too narrow, and can close."], "caution": "Some of these results are doubtful; see the notes after them.", "structure": {"cell": {"a": 7.238, "b": 9.537, "c": 11.893, "alpha": 74.94, "beta": 75.02, "gamma": 84.24}, "sites": [["Ag", "2i", 0.2096, 0.4817, 0.4755], ["B", "2i", 0.3135, 0.0918, 0.7938], ["C", "2i", 0.0585, 0.3456, 0.0913], ["C", "2i", 0.0947, 0.2878, 0.2094], ["C", "2i", 0.1192, 0.1388, 0.2549], ["C", "2i", 0.1066, 0.3801, 0.2809], ["C", "2i", 0.1455, 0.0886, 0.3701], ["C", "2i", 0.1507, 0.1869, 0.4366], ["C", "2i", 0.2042, 0.7673, 0.2112], ["C", "2i", 0.234, 0.8316, 0.0842], ["C", "2i", 0.3403, 0.7336, 0.5468], ["C", "2i", 0.3565, 0.5144, 0.6847], ["C", "2i", 0.3832, 0.8095, 0.6213], ["C", "2i", 0.4049, 0.5825, 0.7632], ["C", "2i", 0.4148, 0.7339, 0.7312], ["C", "2i", 0.4391, 0.4932, 0.8751], ["N", "2i", 0.0154, 0.4817, 0.057], ["N", "2i", 0.1351, 0.3314, 0.391], ["N", "2i", 0.1801, 0.716, 0.313], ["N", "2i", 0.3231, 0.5889, 0.5792], ["N", "2i", 0.488, 0.5511, 0.9491], ["H", "2i", 0.0676, 0.2716, 0.0335], ["H", "2i", 0.1135, 0.0642, 0.2014], ["H", "2i", 0.0933, 0.4967, 0.2475], ["H", "2i", 0.1022, 0.8875, 0.0654], ["H", "2i", 0.1625, -0.0265, 0.4077], ["H", "2i", 0.1709, 0.1535, 0.5271], ["H", "2i", 0.2757, 0.7475, 0.0342], ["H", "2i", 0.3194, 0.7867, 0.4585], ["H", "2i", 0.3419, 0.3976, 0.7077], ["H", "2i", 0.3483, 0.909, 0.0561], ["H", "2i", 0.3909, 0.9269, 0.5939], ["H", "2i", 0.4202, 0.3764, 0.895], ["H", "2i", 0.448, 0.7906, 0.7911], ["F", "2i", 0.1711, -0.0113, 0.8307], ["F", "2i", 0.2699, 0.1887, 0.8688], ["F", "2i", 0.3211, 0.1694, 0.6745], ["F", "2i", 0.491, 0.0214, 0.8007]], "relaxed_in": "r²SCAN+rVV10", "starting_structure": "a measured one from the Crystallography Open Database", "slab": {"atoms": 228, "thickness_A": 21.0, "surface_cell": {"a": 9.54, "b": 11.89, "gamma": 74.9}}}, "values": {"mean_surface_energy_J_per_m2": null, "ionisation_energy_eV": null, "electron_affinity_eV": null}, "ground_state": {"method": "r²SCAN+rVV10", "program": "dft", "energy_above_hull_meV_per_atom": 271, "magnetic_order": "none"}, "notes_on_the_results": {"notes": ["As cut, the slab seems to have an electric field inside, from a polar cut or from charge that passes between its sides, and it wasn't relaxed. Another termination of this face needn't have one. Such a field tilts a slab's levels, and makes its energy depend on its thickness. So its figures are unreliable, and none is given as a value.", "The remaining notes are on the crystal's structure and ground state.", "Its volume ends 6% smaller than in the measured structure from which it began. The calculation leaves out thermal and zero-point expansion."], "on_the_method": {"known_error": "None applies, since it gives no value."}}, "run_times": {"this_property": ["The learned potential PET-OMat, first guess at the structure, which DFT may not use (76 atoms): 23 s on 4 vCPUs (Intel Xeon).", "The learned potential PET-OMat, screening and relaxations of candidate slabs, 6 runs: from 9 s (at most 128 atoms) to 21 min (at most 200 atoms, 10 faces) on 16 vCPUs, summing to 39 min.", "r²SCAN+rVV10 relaxation in a fixed cell, 6 runs (cell with vacuum): from 3.2 min (152 atoms, 6 k-points, 17 steps) to 9.1 min (228 atoms, 4 k-points, 15 steps) on 16 vCPUs, summing to 32 min.", "r²SCAN+rVV10 single point, 15 runs: from 8 s (76 atoms, 18 k-points) to 5.8 min (228 atoms, 30 k-points, cell with vacuum) on 16 vCPUs, summing to 18 min.", "r²SCAN+rVV10 single point with band energies, 5 runs: from 11 s (76 atoms, 12 k-points, bands at 1 k-point) to 4.4 min (228 atoms, 6 k-points, bands at 17 k-points, cell with vacuum) on 16 vCPUs, summing to 8.5 min.", "HSE06 single point with band energies (76 atoms, 12 k-points, bands at 3 k-points): 55 s on 32 vCPUs (Intel Xeon).", "HSE06 single point, 2 runs (152 atoms, 4 k-points, cell with vacuum): 3.0 to 3.5 min each on 16 vCPUs (Intel Xeon).", "Together these used 28 vCPU-hours.", "These runs were for 4 cuts of its faces together."]}}